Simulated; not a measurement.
{"formula": "ZnMnS2", "space_group": "P3m1", "property": "surface energy and band edges", "of": {"face": "(1 1 -2 0)", "termination": "ZnMnS2, with ZnMnS2 at 1.93 Å beneath it as cut"}, "method": {"name": "r²SCAN on a slab, with HSE06 for the band edges that are marked so", "program": "dft", "known_error": "Magnets with a gap are untested, and on ten faces of other crystals ionisation energies were on average 0.8 eV too low in r²SCAN and 0.4 eV off in HSE06, and up to 1.7 and 1.1 too low."}, "notes": ["The slab was started in the crystal's magnetic order, and no other was tried at the face.", "The band edges are the crystal's own, and leave out the face's states in the gap.", "The moments are sizes, for each element's outermost atoms, however deep those lie. Each is within a sphere whose radius is about 0.4 of its atom's shortest bond, so a change in that bond at the face changes the value by that alone.", "The cut breaks 4.7 Mn–S (2.37 Å) and 4.7 Zn–S (2.35 Å) bonds per nm², for the two new faces together.", "The slab's atoms weren't shaken in DFT, so any distortion that orders the orbitals at the face may have been missed. In our tests with a U on six faces whose ions have a choice of orbitals, shaking lowered two surface energies, by 12 and 23%.", "The slab is bare and stoichiometric. A learned potential (PET-OMat) chose its cut and starting positions, from which r²SCAN relaxed it, with its middle held. A reconstruction may have been missed.", "The remaining notes are on the crystal's structure and ground state.", "r²SCAN can choose the wrong magnetic order, or give one to a crystal that really has none."], "caution": "The crystal's structure or ground state is in some doubt; see the notes after the results.", "structure": {"cell": {"a": 3.851, "c": 6.393}, "sites": [["Zn", "1a", 0, 0, 0], ["Mn", "1b", "1/3", "2/3", 0.4988], ["S", "1a", 0, 0, 0.6338], ["S", "1b", "1/3", "2/3", 0.1204]], "relaxed_in": "r²SCAN", "starting_structure": "a calculated one from the Materials Project", "slab": {"atoms": 48, "thickness_A": 23.1, "surface_cell": {"a": 6.39, "b": 6.68, "gamma": 90.1}}}, "values": {"surface_energy_J_per_m2": 0.57, "ionisation_energy_eV": 5.92, "electron_affinity_eV": 3.53, "ionisation_energy_hse06_eV": 6.58, "electron_affinity_hse06_eV": 3.29, "gap_at_face_eV": 2.22, "filled_surface_states_above_valence_top_eV": 0.17, "tensile_surface_stress_averaged_over_directions_N_per_m": 0.2, "outer_atoms_move_out_from_slab_middle_A": {"S": {"least": 0.05, "greatest": 0.2}, "Zn": -0.46, "Mn": -0.36}, "moment_within_spheres_of_topmost_atoms_μB": {"Mn": 4.17}, "their_moment_within_spheres_in_the_crystal_μB": {"Mn": 4.11}}, "ground_state": {"method": "r²SCAN", "program": "dft", "energy_above_hull_meV_per_atom": 17, "magnetic_order": "antiferromagnetic"}, "notes_on_the_results": {"notes": ["Another cut of this face gives 0.54 J/m².", "The remaining notes are on the crystal's structure and ground state.", "A non-collinear magnetic order, of which none was calculated, is likely to be lower.", "In its magnetic order, a distortion strains the crystal by up to 0.2% and shifts atoms by up to 0.02 Å, which is averaged out in the structure that is given.", "Without a U, the gap in r²SCAN of a compound with moments on an open d shell can be several times too narrow."]}, "run_times": {"this_property": ["The learned potential PET-OMat, first guess at the structure, which DFT may not use (16 atoms): 10 s on 4 vCPUs (AMD EPYC).", "The learned potential PET-OMat, screening and relaxations of candidate slabs, 5 runs: from 35 s (at most 96 atoms, 1 face) to 8.4 min (at most 96 atoms, 11 faces) on 16 vCPUs (AMD EPYC), summing to 14 min.", "r²SCAN relaxation in a fixed cell, 6 runs (9 k-points, spin-polarised, cell with vacuum): from 30 s (32 atoms, 4 steps) to 71 s (48 atoms, 5 steps) on 16 vCPUs (AMD EPYC), summing to 4.4 min.", "r²SCAN single point, 17 runs (spin-polarised): from 9 s (16 atoms, 54 k-points) to 13 min (96 atoms, 30 k-points, cell with vacuum) on 16 vCPUs (AMD EPYC), summing to 31 min.", "r²SCAN single point, 4 runs (spin-polarised): from 18 s (16 atoms, 36 k-points) to 39 s (32 atoms, 4 k-points, cell with vacuum) on 4 vCPUs (AMD EPYC), summing to 1.8 min.", "r²SCAN single point with band energies, 3 runs (48 atoms, 12 k-points, bands at 20 k-points, spin-polarised, cell with vacuum): 1.7 to 1.9 min each on 16 vCPUs (AMD EPYC), summing to 5.3 min.", "r²SCAN single point with band energies (16 atoms, 24 k-points, bands at 1 k-point, spin-polarised): 16 s on 4 vCPUs (AMD EPYC).", "HSE06 single point with band energies (16 atoms, 24 k-points, bands at 2 k-points, spin-polarised): 63 s on 16 vCPUs (AMD EPYC).", "HSE06 single point, 3 runs (32 atoms, 4 k-points, spin-polarised, cell with vacuum): 39 to 60 s each on 16 vCPUs (AMD EPYC), summing to 2.6 min.", "Together these used 16 vCPU-hours.", "These runs were for 6 cuts of its faces together."]}}